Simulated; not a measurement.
{"formula": "Rh2GaAl", "space_group": "P4/mmm", "property": "optical response and colour of a metal", "method": {"name": "r²SCAN", "program": "dft", "known_error": "In our tests on 21 metals, its reflectance near 633 nm missed the measured one by 4 percentage points in the median, but by 19 to 28 in copper, TiN and AuAl₂, and in an earlier test by 38 in VN."}, "notes": ["The spectrum is that of independent particles, without local fields or spin–orbit coupling. The free electrons' damping isn't calculated, but taken as 0.1 eV. The transitions between bands are smeared by 0.1 eV, and their lifetimes, which would smooth peaks and dips, are left out.", "A reflectance is a flat surface's at normal incidence, and the colour is that of its mirror reflection in daylight. They and ε are means over polarisations. The film is free-standing and has that mean ε, and the sunlight is AM1.5G. The sphere is far smaller than the wavelength, and a value for a range is a mean over photon energy.", "The lowest plasmon is taken as the first energy at which ε₁ rises through zero with an ε₂ under 2, or under 5 if that zero is sharp. The strongest peak of energy loss can lie far higher. Over 8 eV ε₁ often grazes zero, so the plasmon can be many eV wide, and another zero could have counted. Its energy hasn't been tested against measurement."], "values": {"unscreened_plasma_energy_of_free_electrons_eV": 5.0, "polarisation_of_plasmon_and_onset": "none, as they are those of the mean ε", "lowest_plasmon_eV": 19.92, "interband_onset_eV": null, "reflectance_percent": {"450 nm": 45, "550 nm": 42, "633 nm": 45, "650 nm": 45}, "permittivity_at_633_nm": {"ε1": 2.6, "ε2": 14}, "interband_ε2": {"0.5 eV": 11, "0.75 eV": 19, "1 eV": 20, "1.25 eV": 18, "1.5 eV": 15, "2 eV": 14, "3 eV": 12, "5 eV": 5.1}, "colour_CIELAB": {"L*": 71, "a*": 3, "b*": -2, "C*": 4}, "sunlight_absorbed_by_an_opaque_piece_percent": 49, "daylight_through_a_10_nm_film_percent": 33, "width_of_hyperbolic_range_eV": 0.0, "absorption_of_a_small_sphere_in_water_um2_per_um3": {"400 to 700 nm": 16, "700 to 1350 nm": 7.9}, "mean_interband_ε2_from_800_to_2500_nm": 17}, "structure": {"cell": {"a": 4.225, "c": 2.992}, "sites": [["Rh", "2e", 0, 0.5, 0.5], ["Ga", "1a", 0, 0, 0], ["Al", "1c", 0.5, 0.5, 0]], "relaxed_in": "r²SCAN", "starting_structure": "a calculated one from the Alexandria database"}, "ground_state": {"method": "r²SCAN", "program": "dft", "energy_above_hull_meV_per_atom": 2, "magnetic_order": "none"}, "notes_on_the_results": {"notes": ["The mean ε₁ first rises through zero at 1.51 eV, but with an ε₂ of 16 that is too damped to count as a plasmon. The lowest zero that is sharp, or has little loss, is the plasmon at 19.92 eV.", "Up to 8 eV, the mean ε₂ of the transitions between bands has local peaks of 20 at 1.0 eV and 10 at 6.3 eV. It is already over 1 at 0.3 eV, the lowest energy that is looked at, so no onset is given. A clear window, in which it stays under 1 just above the plasmon, is looked for only where the plasmon lies under 5 eV.", "Between 0.5 and 5 eV, a small sphere of it in water absorbs with its most prominent peak at 4.84 eV, where its cross-section for each volume is 56 μm² per μm³ and ε is 0.89 + 5.6i. The sphere's plasmon needs ε₁ near −3.5 and a small ε₂."]}, "run_times": {"this_property": ["r²SCAN single point with independent-particle optics (4 atoms, 1,000 k-points, 55 bands, k·p interpolation between the k-points): 58 s on 4 vCPUs (Intel Xeon)."]}}